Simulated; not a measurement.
{"formula": "K2NaGeF8", "space_group": "P-1", "property": "Bader charges", "method": {"name": "r²SCAN, with Bader's analysis of the density", "program": "our DFT code", "known_error": "In our tests on over 100 crystals, our DFT code's and VASP's mean charges of an element differed by 0.01 e in the median, and by about 0.3 e at most, in perchlorates, where our DFT code's match a calculation with all the electrons."}, "notes": ["Sites are numbered by element in the order of the structure's list, and are given only where an element's atoms differ by 0.05 e or more.", "A Bader charge is not an oxidation state: in a salt it's usually smaller, and in an alloy it also counts how the atoms share the space.", "Our own script averages the atoms' charges, and gives any maximum of the density on a bond between two like atoms of a non-metal or metalloid to those atoms.", "The remaining notes are on the crystal's structure and ground state.", "Where the moments lie on non-metals, the gap in r²SCAN can be far narrower than a hybrid functional's.", "r²SCAN can choose the wrong magnetic order, or give one to a crystal that really has none."], "caution": "The crystal's structure or ground state is in some doubt; see the notes after the results.", "structure": {"cell": {"a": 4.69, "b": 5.743, "c": 6.813, "alpha": 82.12, "beta": 71.92, "gamma": 90.91}, "sites": [["K", "2i", 0.4707, 0.4983, 0.268], ["Na", "1a", 0, 0, 0], ["Ge", "1b", 0, 0, 0.5], ["F", "2i", 0.1327, 0.7165, 0.5625], ["F", "2i", 0.0979, 0.6203, 1.0482], ["F", "2i", 0.2776, 0.046, 0.2394], ["F", "2i", 0.2471, 0.1405, 0.6108]], "relaxed_in": "r²SCAN", "starting_structure": "a calculated one from the Alexandria database"}, "values": {"mean_charges_e": {"K": 0.91, "Na": 0.92, "Ge": 2.79, "F": -0.69}, "charges_of_unlike_sites_e": {"F1": -0.76, "F2": -0.45, "F3": -0.78, "F4": -0.77}, "mean_basin_volumes_Å3": {"K": 18.5, "Na": 9.2, "Ge": 5.5, "F": 15.1}}, "ground_state": {"method": "r²SCAN", "program": "our DFT code", "energy_above_hull_meV_per_atom": 57, "magnetic_order": "ferromagnetic", "kind_of_order_is_decided_in_this_method": false}, "notes_on_the_results": {"notes": ["The remaining notes are on the crystal's structure and ground state.", "The magnetic order is undecided, since the lowest states are too close to rank with confidence."]}, "run_times": {"this_property": ["Our DFT code, r²SCAN single point with Bader charges (12 atoms, 288 k-points, spin-polarised): 3.9 min on 16 vCPUs (Intel Xeon)."]}}